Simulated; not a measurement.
{"formula": "Ra2PuO2(PO4)2", "space_group": "C2/m", "property": "magnetic ground state among collinear orders", "method": {"name": "r²SCAN", "program": "dft", "known_error": "On compounds of Ce, Yb and the actinides in our tests, it told rightly whether a magnet has a net moment or is an antiferromagnet in 29 of 41, and gave moments to 30 of 43 that have no magnetic order."}, "notes": ["The moments are spins alone, and a site's is that within a sphere whose radius is about 0.4 of its atom's shortest bond.", "A label such as O1 counts that element's sites, in the structure's order.", "The values with spin–orbit coupling rest on a further run, with no atom moved and the spins started along c. All the others leave it out. A small change in an actinide's spin doesn't show that the coupling matters little.", "Nearly all the compounds of Ra from which the hull is built are copies of like elements' compounds, so a missing competing phase is likelier than usual.", "A partly filled 5f shell has several states in r²SCAN, and a calculation can end in one that is up to 0.1 eV per atom above the lowest, with another gap and another ranking of the magnetic orders.", "The moments on plutonium are the spins alone, without the orbital moment, which opposes the spin and is usually as large or larger. The real moments on plutonium, and their order, may be quite different, or they may vanish.", "r²SCAN puts the filled 5f levels of plutonium too high and the empty ones too low, so the real gap may be much wider than r²SCAN's, as it was by 1.5 to 2 eV in our tests of three dioxides.", "With spin–orbit coupling a gap in r²SCAN is usually too narrow, so it needn't be nearer the real one than the gap without."], "caution": "Some of these results are doubtful; see the notes after them.", "structure": {"cell": {"a": 12.747, "b": 5.532, "c": 7.167, "beta": 102.33}, "sites": [["Ra", "4i", 0.335, 0, 0.2926], ["Pu", "2a", 0, 0, 0], ["P", "4i", 0.3557, 0, 0.781], ["O", "4i", 0.0234, 0, 0.7676], ["O", "4i", 0.2464, 0, 0.6435], ["O", "4i", 0.4476, 0, 0.6774], ["O", "8j", 0.1365, 0.2761, 0.0825]], "relaxed_in": "r²SCAN", "starting_structure": "a guess, made by putting other elements into another crystal's structure, with its cell estimated from like compounds, by learned potentials and a fit to DFT's volumes"}, "values": {"magnetic_order": "ferromagnetic", "kind_of_order_is_decided_in_this_method": false, "net_moment_μB_per_formula_unit": 2.0, "magnetisation_T": 0.094, "site_moments_μB": {"Pu": 1.65, "O1": -0.1}, "with_spin_orbit": {"sizes_of_spin_moments_μB": {"Pu": 1.56}, "net_spin_moment_μB_per_formula_unit": 1.92}, "without_it_on_the_same_k_points": {"sizes_of_spin_moments_μB": {"Pu": 1.65}, "net_spin_moment_μB_per_formula_unit": 2.0}, "list_of_orders": [{"order": "spins opposed in none of the Pu–Pu pairs at 5.53 Å, all at 6.95 Å and all at 7.17 Å", "energy_meV_per_magnetic_atom": -0.1}, {"order": "spins opposed in none of the Pu–Pu pairs at 5.53 Å, all at 6.95 Å and none at 7.17 Å", "energy_meV_per_magnetic_atom": 0.0}, {"order": "spins opposed in none of the Pu–Pu pairs at 5.53 Å, none at 6.95 Å and all at 7.17 Å", "energy_meV_per_magnetic_atom": 0.0}, {"order": "parallel spins", "energy_meV_per_magnetic_atom": 0}, {"order": "spins opposed in all of the Pu–Pu pairs at 5.53 Å, half at 6.95 Å and none at 7.17 Å", "energy_meV_per_magnetic_atom": 0.0}]}, "ground_state": {"method": "r²SCAN", "program": "dft", "energy_above_hull_meV_per_atom": 0}, "notes_on_the_results": {"notes": ["By their coarse meshes of k-points, the list's energies can be several meV off.", "The lowest orders that were compared lie within 1 meV per magnetic atom of each other, so in this method the crystal would order only below about 10 K, if at all, unless other pairs of spins couple more strongly.", "The magnetic order is undecided, since the lowest states are too close to rank with confidence. One of them has opposed spins and no net moment, and the values are for another.", "This is the lowest state found from seven collinear starts. The list's distances and energies, per Pu, are from rougher runs with fewer k-points, on the structure relaxed from parallel spins. With the full k-points, and relaxed only where that promised a gain, the best other state lies within 0.1 meV per Pu of it. In the rougher runs, an opposed order at 0.0 meV per Pu has a gap in r²SCAN that is 0.13 eV wider than parallel spins'. The list leaves out further states, from 0.0 up."]}}